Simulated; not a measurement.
{"molecule": "TiCp(NH2)", "what": "The cross section and rate for the ionisation of amido(cyclopentadienyl)titanium by electrons, with its polarisability, in the gas", "formula": "C5H7NTi", "ligands": {"Cp": "cyclopentadienyl", "NH2": "amido"}, "about": "Each species is calculated as one molecule in vacuum, in its lowest form found. Molecules are chosen to fill series, and some have never been made.", "series": ["The ions of MCp(NH2), in the gas", "The ions of Ti(NH2)X, in the gas", "The ions of TiCpX, in the gas", "The ions of TiCp₂₋ₙ(NH2)ₙ, in the gas", "The ions of TiCp(NH2)ₙ, in the gas"], "method": {"structure": "The lowest form found of the neutral, a triplet, from starts that the learned potential OrbMol-v2 proposed. It was relaxed in ωB97X-D3(BJ), in PySCF.", "cross_section": "The binary-encounter-Bethe (BEB) model of Kim and Rudd (Phys. Rev. A 50, 3954), a formula with no fitted constant, on the binding and kinetic energies of Hartree–Fock orbitals from PySCF 2.15.1. Those are in def2-TZVP. The level with the largest share (95%) of the orbital that ωB97X-D3(BJ)'s ion lacks is moved to ωB97M-V's vertical ionisation energy, as is any that lies above that, and the others keep Hartree–Fock's energies, which are often too deep. The rates depend strongly on those levels, so they're rougher than the peak. It's the total over all the ions that a collision gives, but leaves out excitation followed by autoionisation. Orbitals of like energies are listed together. Atoms beyond Ne have that basis uncontracted, and SBKJC core potentials, after Huo and Kim (Chem. Phys. Lett. 319, 576). Ionisation from those cores is left out.", "on_G₀W₀'s_levels": "The same sum, on ωB97X-D3(BJ)'s orbitals in that basis, with their binding energies from PySCF's G₀W₀ (density-fitted, by analytic continuation), and with no level moved. Each estimates a band of the photoelectron spectrum, without spin–orbit coupling, though beyond about 20 eV a real band often breaks up into satellites. Levels that DFT puts deeper than 40 eV only keep DFT's energies, and are marked so. A level's make-up is Löwdin's, in the free atoms' orbitals. Each spin has levels of its own, which only roughly stand for the ion's multiplets.", "dipole_and_polarisability": "ωB97M-V without its VV10 term, in PySCF, with all electrons in x2c-TZVPPall and diffuse functions. The polarisability is the electronic part alone, from the dipole in small static fields."}, "checks_against_measurements": ["On 1 measured peak cross section of a transition metal's compound, BEB on Hartree–Fock's levels is off by 0.30 Å² (2.0%), but that is too few to judge. BEB on G₀W₀'s levels is off by 9.7%.", "The rates, and the cross sections away from the peak, aren't checked.", "On 23 measured first photoelectron bands of transition metals' compounds (mostly closed shells), G₀W₀ is off by a mean of 0.25 eV (2.6%) and at most 0.7 eV, which passes the limit of 5% that was set beforehand. Their deeper levels aren't checked.", "On 16 measured polarisabilities (of hydrides, halides, three metallocenes and OsO4), ωB97M-V is off by a mean of 0.31 Å³ (3.6%), which passes the limit of 6% that was set beforehand, as do its trends. It had no case like this one, so this counts as unchecked."], "vertical_ionisation_energy_eV": {"ωB97M-V": 6.09, "PBE0-D3(BJ)": 6.07, "r²SCAN-D4": 6.09, "B2GP-PLYP-D3(BJ)": 6.05, "CCSD(T)": 6.14}, "Hartree–Fock_orbitals_[binding_eV,kinetic_eV,electrons]": [[7.7, 65.6, 1, "moved to the ionisation energy"], [9.1, 30.4, 4], [9.5, 36.2, 1], [9.8, 38.4, 1], [10.4, 99.1, 1], [13.1, 44.7, 2], [14.4, 36.6, 4], [14.8, 27.9, 2], [15.1, 34.0, 4], [16.0, 34.4, 2], [19.3, 26.0, 2], [20.2, 35.6, 4], [26.2, 41.3, 4], [28.6, 49.9, 2], [31.9, 38.7, 2], [46.1, 64.7, 3], [49.9, 64.9, 3], [76.5, 36.8, 1], [79.6, 36.8, 1], [305.7, 435.9, 10], [421.3, 601.9, 2]], "BEB_cross_section_Å²": {"8 eV": 0.24, "10 eV": 0.838, "12 eV": 2.04, "15 eV": 3.8, "20 eV": 7.34, "30 eV": 12.4, "50 eV": 16.5, "70 eV": 17.4, "100 eV": 17.0, "200 eV": 13.6, "500 eV": 8.02, "1000 eV": 4.88}, "its_peak": {"eV": 74, "Å²": 17.5}, "BEB_rate_coefficient_for_Maxwellian_electrons_m³_per_s": {"kT = 2 eV": {"value": 1.2e-15, "with_the_methods'_highest_and_lowest_ionisation_energies": [1.1e-15, 1.2e-15]}, "kT = 3 eV": {"value": 6.2e-15, "with_the_methods'_highest_and_lowest_ionisation_energies": [6.2e-15, 6.3e-15]}, "kT = 5 eV": {"value": 3.1e-14, "with_the_methods'_highest_and_lowest_ionisation_energies": [3e-14, 3.1e-14]}, "kT = 10 eV": {"value": 1.3e-13, "with_the_methods'_highest_and_lowest_ionisation_energies": [1.3e-13, 1.3e-13]}}, "on_G₀W₀'s_levels": {"G₀W₀_levels_[binding_eV,kinetic_eV,electrons,make-up]": [[6.1, 65.6, 1, "63% Ti 3d, 28% Ti 4s"], [7.0, 95.7, 1, "92% Ti 3d"], [8.7, 36.3, 2, "69% N 2p, 28% C 2p"], [9.0, 33.4, 2, "90% C 2p"], [9.2, 37.0, 2, "62% C 2p"], [11.9, 47.1, 2, "66% N 2p"], [13.2, 37.1, 4, "78% C 2p"], [13.4, 27.9, 2, "83% C 2p"], [13.8, 35.1, 4, "70% C 2p, 27% H 1s"], [15.2, 35.4, 2, "64% N 2p, 33% H 1s"], [17.6, 26.4, 2, "56% C 2p, 30% H 1s"], [18.0, 36.4, 4, "48% C 2p, 25% C 2s"], [22.5, 42.1, 4, "55% C 2s, 29% C 2p"], [24.8, 50.7, 2, "61% N 2s, 30% H 1s"], [26.9, 39.4, 2, "63% C 2s, 24% C 2p"], [41.4, 64.3, 3, "98% Ti 3p", "DFT's"], [43.1, 64.6, 3, "98% Ti 3p", "DFT's"], [66.6, 36.5, 1, "97% Ti 3s", "DFT's"], [68.2, 36.7, 1, "97% Ti 3s", "DFT's"], [279.7, 435.4, 10, "99% C 1s", "DFT's"], [390.4, 601.4, 2, "100% N 1s", "DFT's"]], "BEB_cross_section_Å²": {"8 eV": 0.309, "10 eV": 1.17, "12 eV": 2.47, "15 eV": 4.78, "20 eV": 8.87, "30 eV": 14.5, "50 eV": 19.0, "70 eV": 19.8, "100 eV": 19.2, "200 eV": 15.2, "500 eV": 8.96, "1000 eV": 5.43}, "its_peak": {"eV": 72, "Å²": 19.8}, "BEB_rate_coefficient_for_Maxwellian_electrons_m³_per_s": {"kT = 2 eV": 1.5e-15, "kT = 3 eV": 7.7e-15, "kT = 5 eV": 3.7e-14, "kT = 10 eV": 1.6e-13}, "agreement": "Its first level, at 6.08 eV, is within 1% of ωB97M-V's vertical ionisation energy. Its peak is 14% above that on Hartree–Fock's levels, and its rate at kT = 3 eV is 24% above theirs."}, "in_ωB97M-V": {"dipole_moment_D": 0.31, "mean_polarisability_Å³": 15.2}, "atoms_in_ωB97X-D3(BJ)_Å": "Ti 0.000 0.000 0.000; C 0.627 0.263 -2.224; C -0.577 1.001 -2.053; C -0.315 2.072 -1.160; C 1.048 2.001 -0.782; C 1.634 0.884 -1.432; H 0.764 -0.607 -2.867; H -1.536 0.786 -2.528; H -1.036 2.817 -0.822; H 1.553 2.678 -0.091; H 2.676 0.571 -1.357; N -0.417 -1.310 1.401; H 0.038 -2.193 1.594; H -1.162 -1.212 2.081", "run_times": ["ωB97X-D3(BJ) relaxations of a neutral species, with its vibrations, and its single points in four functionals and with spin–orbit coupling, and its ions at that structure, its Hartree–Fock orbitals and its dipole in small fields, in PySCF (14 atoms): 1,748 s on 8 vCPUs (Intel Xeon).", "ωB97X-D3(BJ) single points of a neutral and its cation, with the neutral's Hartree–Fock orbitals and G0W0 levels, in PySCF (14 atoms): 344 s on 4 vCPUs (Intel Xeon)."]}